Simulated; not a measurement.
{"material": "Fm-3m Ir(100) on P6/mmm TiB₂(10-12)", "family": "joints between two conductors", "design": {"substrate": "TiB2", "film": "Ir", "fit": 1}, "method": "One abrupt interface between two stoichiometric slabs in vacuum, at 0 K, with the film strained to the substrate. Indices are on the axes of each space group's standard setting. Each crystal was relaxed beforehand in r²SCAN+rVV10 in VASP. The learned potential PET-MAD ranked its faces and endings, and with D3 chose the arrangement, and but for magnetic metals and some other magnets set the film's thinning and inner displacements and each slab's far face, which DFT holds as they are. r²SCAN+rVV10 in our DFT code (PAW, 480 eV, dipole correction) relaxed up to 6 Å on each side of the interface, and the same atoms of each slab alone, for up to three pairs of endings. The values are those of the pair with the highest work of separation less the cost of its two cuts, which is the potential's less what the bare slabs gain in DFT.", "check_against_measurements": {"summary": "The works were compared with published values for 30 pairs. The 6 pairs of solid elements, whose values rest on estimated surface energies, were 0.27 J/m² off (root mean square), but the 24 of a metal on a carbide, nitride or boride, mostly measured as liquid drops and then raised by 28% (the median by which the solid metals' calculated surface energies exceed their liquids' measured surface tensions), were 1.3 J/m² too high on average, and their differences hardly beat predicting none (1.15 against 1.26 J/m²). The work functions of 41 faces, nearly all of elements, were 0.31 eV off, and 0.11 eV too low on average. Works between other compounds, and the distance, are unchecked. About a fifth of the library was added after this comparison: most of its magnets, ordered alloys and semimetals, every crystal of over 24 atoms, and those with Pr, Nd or a noble gas.", "properties": {"work of separation": {"bar": "missed, with an error in a change of 1.18 J/m², against a bar of 0.45 and 1.44 for predicting no change", "least_change_taken_as_resolved": "1.45 J/m²"}, "contact potential": {"bar": "missed, with an error in a change of 0.41 eV, against a bar of 0.30 and 0.82 for predicting no change", "least_change_taken_as_resolved": "0.45 eV"}}}, "warnings": ["Nothing tests how far the two crystals would react in time, or whether this interface could be grown. Other faces, endings or oxygen contents can give very different values."], "substrate": {"formula": "TiB2", "space_group": "P6/mmm", "lattice_lengths_A": [3.026, 3.026, 3.219], "face": "(10-12)", "cells_in_the_ending": 1, "outer_planes_before_relaxing": "Ti, B at 0.5 Å, B at 0.9 Å, Ti at 1.4 Å", "on_the_relaxed_bare_face": "each element's outermost atom lies at a depth of 0.0 Å for Ti and 0.4 Å for B", "bare_work_function_eV": 3.45}, "film": {"formula": "Ir", "space_group": "Fm-3m", "lattice_lengths_A": [3.833, 3.833, 3.833], "face": "(100)", "cells_in_the_ending": 1, "outer_planes_before_relaxing": "Ir, Ir at 1.9 Å", "note": "The lattice lengths are the unstrained crystal's, and the bare levels the strained film's.", "bare_work_function_eV": 5.73}, "fit": "5 cells of Ir(100) on 2 of TiB₂(10-12), with [031] along [1-210], in 37.2 Å² and 83 atoms; the film is strained by +1.5% and −0.1% in the plane and −0.4% along its normal", "values": {"work_of_separation_J_per_m2": 5.68, "shortest_distance_across_A": 2.13, "contact_potential_eV": 2.29}, "standard_errors": {}, "definitions": {"work_of_separation_J_per_m2": "The energy to part the interface into two relaxed slabs, with the film still strained.", "shortest_distance_across_A": "The shortest distance between an atom of the substrate and one of the film.", "contact_potential_eV": "The film's work function less the substrate's, on the bare faces that join."}, "search": ["the learned potential PET-MAD, with D3's dispersion, relaxed 32 placings of 2 pairs of endings, and has a work of separation of 5.85 J/m² for this one", "TiB₂ ends, before relaxing and in one cell of its face, in Ti, B at 0.5 Å, B at 0.9 Å, Ti at 1.4 Å"], "other_endings": ["in the same DFT with TiB₂ ending in B, B at 0.5 Å, Ti at 0.9 Å, B at 1.4 Å, which ranks 0.60 J/m² behind: contact potential +0.59 eV and work of separation 5.07 J/m², with a bare work function of 5.14 eV for TiB₂ and Ir–B nearest across (its joined cell's furthest atom, of B, moved 0.24 Å)"], "bonding": "shortest distance across 2.13 Å (Ir–B, the film's atom first); contacts within 1.17 times their covalent radii and 0.7 Å of both atoms' shortest: Ir–B 10.7 per nm² at 2.13–2.39 Å, Ir–Ti 21.5 per nm² at 2.39–3.01 Å", "structure": {"cell_A": [[6.053, 0.0, 0.0], [0.0, 6.151, 0.0], [0.0, 0.0, 38.4]], "symbols": "B B Ti B B Ti B B Ti B B Ti B B Ti B B Ti B B Ti B B Ti B B Ti B B Ti B B Ti B B Ti B B Ti B B Ti B B Ti B B Ti Ir Ir Ir Ir Ir Ir Ir Ir Ir Ir Ir Ir Ir Ir Ir Ir Ir Ir Ir Ir Ir Ir Ir Ir Ir Ir Ir Ir Ir Ir Ir Ir Ir Ir Ir", "substrate_atoms": 48, "positions_from_the_learned_potential_A": [[3.03, 4.3, 7.6], [1.51, 5.07, 7.88], [1.51, 2.87, 8.3], [1.51, 0.48, 8.71], [6.05, 1.22, 9.14], [6.05, 5.09, 9.7], [3.03, 2.71, 10.13], [1.51, 3.47, 10.58], [1.51, 1.14, 11.03], [1.51, 4.96, 11.5], [6.05, 5.71, 11.95], [-0.0, 3.37, 12.4], [3.03, 1.04, 12.86], [1.51, 1.78, 13.31], [1.51, 5.6, 13.76], [1.51, 3.28, 14.23], [6.05, 4.02, 14.67], [0.0, 1.7, 15.14], [3.03, 5.49, 15.54], [1.52, 0.1, 16.0], [1.5, 3.91, 16.52], [1.52, 1.62, 16.9], [0.01, 2.36, 17.34], [6.05, 0.15, 17.72], [0.0, 4.3, 7.6], [4.54, 5.07, 7.88], [4.54, 2.87, 8.3], [4.54, 0.48, 8.71], [3.03, 1.22, 9.14], [3.03, 5.09, 9.7], [6.05, 2.71, 10.13], [4.54, 3.47, 10.58], [4.54, 1.14, 11.03], [4.54, 4.96, 11.5], [3.03, 5.71, 11.95], [3.03, 3.37, 12.4], [6.05, 1.04, 12.86], [4.54, 1.78, 13.31], [4.54, 5.6, 13.76], [4.54, 3.27, 14.23], [3.03, 4.0, 14.68], [3.03, 1.7, 15.16], [6.05, 5.5, 15.58], [4.53, 0.12, 16.01], [4.55, 3.93, 16.56], [4.52, 1.64, 16.99], [3.0, 2.34, 17.52], [3.02, 6.06, 17.72], [1.57, 0.08, 30.8], [0.97, 4.39, 28.99], [1.57, 0.08, 27.07], [0.96, 4.39, 25.15], [1.57, 0.08, 23.24], [0.99, 4.35, 21.32], [1.55, 0.06, 19.67], [2.79, 3.77, 30.8], [2.18, 1.93, 28.99], [2.78, 3.77, 27.07], [2.17, 1.93, 25.15], [2.79, 3.78, 23.23], [2.17, 1.97, 21.3], [2.79, 3.83, 19.04], [5.21, 5.0, 30.8], [4.6, 3.16, 28.99], [5.2, 5.0, 27.07], [4.59, 3.16, 25.15], [5.23, 5.01, 23.25], [4.58, 3.13, 21.36], [5.16, 4.95, 19.49], [0.36, 2.54, 30.8], [5.81, 0.7, 28.99], [0.36, 2.54, 27.07], [5.8, 0.7, 25.15], [0.36, 2.53, 23.24], [5.73, 0.73, 21.35], [0.35, 2.56, 19.41], [4.0, 1.31, 30.8], [3.39, 5.62, 28.99], [3.99, 1.31, 27.07], [3.38, 5.62, 25.15], [3.97, 1.31, 23.26], [3.42, 5.58, 21.36], [4.01, 1.42, 19.35]], "relaxed_positions_A": [[3.03, 4.3, 7.6], [1.51, 5.07, 7.88], [1.51, 2.87, 8.3], [1.51, 0.48, 8.71], [6.05, 1.22, 9.14], [6.05, 5.09, 9.7], [3.03, 2.71, 10.13], [1.51, 3.47, 10.58], [1.51, 1.14, 11.03], [1.51, 4.96, 11.5], [6.05, 5.71, 11.95], [0.0, 3.37, 12.4], [3.03, 1.05, 12.86], [1.51, 1.79, 13.32], [1.51, 5.61, 13.77], [1.51, 3.28, 14.24], [6.05, 4.03, 14.69], [0.01, 1.71, 15.15], [3.02, 5.5, 15.56], [1.51, 0.11, 16.02], [1.5, 3.91, 16.55], [1.53, 1.62, 16.91], [0.01, 2.37, 17.38], [6.04, 0.15, 17.76], [0.0, 4.3, 7.6], [4.54, 5.07, 7.88], [4.54, 2.87, 8.3], [4.54, 0.48, 8.71], [3.03, 1.22, 9.14], [3.03, 5.09, 9.7], [6.05, 2.71, 10.13], [4.54, 3.47, 10.58], [4.54, 1.14, 11.03], [4.54, 4.96, 11.5], [3.03, 5.71, 11.95], [3.03, 3.37, 12.4], [6.05, 1.04, 12.87], [4.54, 1.79, 13.32], [4.54, 5.61, 13.77], [4.54, 3.28, 14.25], [3.03, 4.01, 14.7], [3.03, 1.71, 15.16], [6.05, 5.51, 15.61], [4.53, 0.12, 16.03], [4.54, 3.93, 16.57], [4.52, 1.64, 17.02], [3.0, 2.33, 17.56], [3.03, 6.05, 17.75], [1.59, 0.05, 30.84], [0.98, 4.36, 29.03], [1.58, 0.06, 27.11], [0.98, 4.36, 25.19], [1.58, 0.06, 23.28], [1.0, 4.32, 21.38], [1.56, 0.04, 19.69], [2.8, 3.75, 30.84], [2.19, 1.9, 29.03], [2.8, 3.75, 27.11], [2.19, 1.9, 25.19], [2.8, 3.75, 23.28], [2.19, 1.93, 21.36], [2.79, 3.84, 19.08], [5.22, 4.98, 30.84], [4.61, 3.13, 29.03], [5.22, 4.98, 27.11], [4.61, 3.13, 25.19], [5.23, 4.98, 23.29], [4.6, 3.1, 21.41], [5.19, 4.94, 19.53], [0.38, 2.52, 30.84], [5.82, 0.67, 29.03], [0.37, 2.52, 27.11], [5.82, 0.67, 25.19], [0.37, 2.51, 23.28], [5.74, 0.7, 21.39], [0.36, 2.54, 19.47], [4.01, 1.29, 30.84], [3.4, 5.59, 29.03], [4.01, 1.29, 27.11], [3.4, 5.59, 25.19], [3.99, 1.28, 23.3], [3.42, 5.56, 21.42], [4.04, 1.43, 19.35]], "largest_force_eV_per_A": 0.023}, "run_times": ["structure search with the learned potential PET-MAD and D3 (83 atoms): 134 s on 16 vCPUs (AMD EPYC).", "r²SCAN+rVV10 relaxation of a slab in our DFT code, 5 runs (35 to 83 atoms): 29 to 260 s each on 16 vCPUs (AMD EPYC, Intel Xeon).", "r²SCAN+rVV10 single point of a slab in our DFT code, 5 runs (35 to 83 atoms): 27 to 318 s each on 16 vCPUs (Intel Xeon)."]}